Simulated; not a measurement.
{"material": "amorphous Al₂Hf₂O₇ on monolayer WS₂", "family": "amorphous insulators on monolayer channels", "design": {"channel": "WS2", "host": "Hf", "guest": "Al", "share": 0.5, "nitrogen": 0}, "what": "one cell of amorphous Al₂Hf₂O₇", "formula": "Al20Hf20O70", "method": "Quenched from the melt with the learned potential PET-MAD, which also gave the vibrations, and relaxed with its cell in r²SCAN (our DFT code). The gap with vibrations is from one snapshot, so its difference from the gap at rest is noisy. A gap is at Γ. It passes over one filled level for every 20 anions, and up to as many empty ones that are spread over fewer than ten atoms. The optical permittivity is from r²SCAN in VASP.", "check_against_measurements": {"summary": "This method failed its check, against 20 barriers for holes by photoemission on MoS₂ and WS₂ of one or more layers. A change of insulator was 1.31 eV off (root mean square), where 0.5 was allowed and predicting no change gives 1.28. The values were 1.0 eV off, and the worst, one each of TiO₂ and ZnO, 2.5 eV. Three changes of channel on silica were 0.95 eV off, against 0.57. Six conduction edges by internal photoemission were from 0.4 eV too low to 1.4 eV too high. These figures are from before hydrogen was tethered to the anions in the melt. The channel's gap, which the barrier for electrons subtracts, is unchecked, as are the density, the permittivity and the bonds.", "properties": {}}, "caveats": ["By our own rule, a cell is partly crystallised if its cations' strongest Bragg peak is over half a perfect crystal's. Glassy ones have 0.15 to 0.4 of it, and some lie between.", "The hybrid's gaps of these glasses can miss those of real films by about 2 eV either way. Silica's is 9.9 eV against a measured 8.9 (Afanas'ev and Stesmans, 2000)."], "quench_ps": 14.1, "partly_crystallised": false, "density_g_cm3": 6.519, "optical_permittivity_zz": 3.505, "gap_ev": {"r2scan": 4.576, "hse06": 5.682, "dielectric_dependent_pbe0": 6.777, "dielectric_dependent_pbe0_with_vibrations": 6.421}, "cations": {"Al": {"anions_around": 4.6, "median_bond_angstrom": 1.815}, "Hf": {"anions_around": 6.35, "median_bond_angstrom": 2.115}}, "largest_force_left_ev_angstrom": 0.037, "structure_from_learned_potential": {"lattice_angstrom": [[11.036, 0.0, 0.0], [0.0, 11.036, 0.0], [0.0, 0.0, 11.036]], "sites_fractional": [["O", 0.7897, 0.9467, 0.4984], ["Al", 0.3722, 0.7239, 0.5719], ["O", 0.2837, 0.335, 0.6188], ["O", 0.3366, 0.0186, 0.5302], ["Al", 0.2966, 0.623, 0.3281], ["O", 0.9451, 0.7298, 0.4092], ["Al", 0.583, 0.5621, 0.7126], ["O", 0.4333, 0.1219, 0.056], ["O", 0.0839, 0.3638, 0.706], ["Hf", 0.9941, 0.028, 0.1687], ["O", 0.9115, 0.0365, 0.7267], ["Hf", 0.6039, 0.2804, 0.703], ["O", 0.1834, 0.1286, 0.6639], ["Hf", 0.0822, 0.4741, 0.867], ["O", 0.6727, 0.5755, 0.8419], ["O", 0.9952, 0.4626, 0.0376], ["O", 0.8074, 0.8471, 0.8854], ["Hf", 0.6558, 0.6734, 0.2526], ["Al", 0.1458, 0.2095, 0.0468], ["O", 0.6423, 0.5259, 0.136], ["O", 0.1946, 0.1858, 0.3542], ["Al", 0.4669, 0.8825, 0.3595], ["Al", 0.6426, 0.6008, 0.9941], ["O", 0.2747, 0.8251, 0.0951], ["Hf", 0.4953, 0.4377, 0.2058], ["O", 0.7088, 0.1944, 0.3859], ["O", 0.7717, 0.0671, 0.9598], ["O", 0.0441, 0.6704, 0.8848], ["Al", 0.4082, 0.3718, 0.8994], ["Hf", 0.524, 0.0131, 0.5763], ["O", 0.126, 0.2824, 0.9061], ["O", 0.5321, 0.2435, 0.2188], ["Hf", 0.1329, 0.8335, 0.9605], ["O", 0.5908, 0.4076, 0.3654], ["O", 0.6141, 0.7487, 0.0745], ["Hf", 0.6271, 0.2075, 0.0495], ["O", 0.4406, 0.6431, 0.6976], ["Hf", 0.4257, 0.0728, 0.8875], ["O", 0.7643, 0.3105, 0.0771], ["Hf", 0.7262, 0.0139, 0.3166], ["O", 0.0108, 0.5247, 0.551], ["Al", 0.687, 0.483, 0.4637], ["Hf", 0.2903, 0.1876, 0.5064], ["O", 0.089, 0.8973, 0.2693], ["O", 0.6268, 0.4537, 0.6033], ["O", 0.4956, 0.2095, 0.55], ["O", 0.775, 0.3056, 0.7271], ["Hf", 0.3518, 0.1501, 0.2098], ["Hf", 0.1901, 0.4805, 0.5712], ["O", 0.4917, 0.6214, 0.2818], ["O", 0.3188, 0.483, 0.2494], ["O", 0.5308, 0.9248, 0.9531], ["O", 0.6495, 0.0517, 0.1539], ["Al", 0.345, 0.6086, 0.8277], ["O", 0.8363, 0.91, 0.1818], ["O", 0.1846, 0.0685, 0.1264], ["O", 0.1858, 0.5888, 0.7239], ["O", 0.4703, 0.6183, 0.9511], ["O", 0.3135, 0.595, 0.4891], ["O", 0.0037, 0.9692, 0.9866], ["O", 0.1293, 0.6315, 0.3061], ["O", 0.37, 0.9828, 0.2695], ["O", 0.3288, 0.7814, 0.3305], ["Al", 0.913, 0.3384, 0.116], ["O", 0.9056, 0.207, 0.5371], ["O", 0.2964, 0.7516, 0.8811], ["Al", 0.5538, 0.2465, 0.3868], ["Hf", 0.8327, 0.6711, 0.8109], ["Al", 0.0187, 0.747, 0.2645], ["O", 0.5738, 0.1938, 0.8662], ["O", 0.9181, 0.5019, 0.7823], ["O", 0.1396, 0.4155, 0.4029], ["O", 0.7201, 0.634, 0.4221], ["O", 0.3433, 0.2352, 0.8367], ["O", 0.0388, 0.742, 0.0998], ["Al", 0.8261, 0.0792, 0.6064], ["Hf", 0.9831, 0.5199, 0.3684], ["Al", 0.0993, 0.7297, 0.7103], ["Hf", 0.4302, 0.7857, 0.0069], ["O", 0.4828, 0.8299, 0.5157], ["O", 0.2607, 0.9931, 0.8888], ["O", 0.2799, 0.4741, 0.8926], ["O", 0.432, 0.9739, 0.7301], ["O", 0.9313, 0.3596, 0.2755], ["O", 0.9955, 0.2031, 0.0969], ["O", 0.7139, 0.6866, 0.6602], ["O", 0.233, 0.794, 0.6179], ["O", 0.4932, 0.365, 0.0331], ["Al", 0.2008, 0.2568, 0.7592], ["Al", 0.246, 0.8879, 0.239], ["Al", 0.8862, 0.9916, 0.8706], ["Hf", 0.244, 0.961, 0.7037], ["O", 0.6163, 0.8453, 0.2971], ["O", 0.6692, 0.0973, 0.6484], ["O", 0.8947, 0.1062, 0.3015], ["O", 0.832, 0.4142, 0.4661], ["O", 0.1, 0.8728, 0.782], ["O", 0.8962, 0.6138, 0.2265], ["Al", 0.943, 0.6154, 0.0714], ["Al", 0.862, 0.2497, 0.3832], ["O", 0.3829, 0.2806, 0.3619], ["O", 0.5506, 0.0318, 0.3965], ["Al", 0.2345, 0.3473, 0.2957], ["Hf", 0.9092, 0.376, 0.6381], ["Hf", 0.7103, 0.9157, 0.0374], ["Hf", 0.8214, 0.7655, 0.5308], ["O", 0.2435, 0.2929, 0.1432], ["O", 0.9436, 0.7377, 0.6639], ["O", 0.5022, 0.4203, 0.7805], ["O", 0.8091, 0.6363, 0.9956]]}, "structure_after_r2scan": {"lattice_angstrom": [[10.633, -0.107, -0.036], [-0.107, 11.096, 0.161], [-0.036, 0.161, 11.294]], "sites_fractional": [["O", 0.7933, 0.947, 0.5016], ["Al", 0.3739, 0.7247, 0.5767], ["O", 0.2823, 0.3332, 0.6177], ["O", 0.3259, 0.0195, 0.5327], ["Al", 0.3098, 0.6178, 0.3291], ["O", 0.9401, 0.7319, 0.402], ["Al", 0.5902, 0.5589, 0.7106], ["O", 0.4367, 0.1205, 0.0542], ["O", 0.0779, 0.3664, 0.7042], ["Hf", 0.9968, 0.0303, 0.167], ["O", 0.9166, 0.0397, 0.728], ["Hf", 0.6058, 0.2749, 0.7035], ["O", 0.1764, 0.1292, 0.6694], ["Hf", 0.0759, 0.474, 0.8634], ["O", 0.6693, 0.5797, 0.8447], ["O", 0.9979, 0.4655, 0.0382], ["O", 0.8041, 0.852, 0.8854], ["Hf", 0.6603, 0.6736, 0.2531], ["Al", 0.1437, 0.2169, 0.0431], ["O", 0.6441, 0.5284, 0.1395], ["O", 0.1662, 0.1931, 0.3649], ["Al", 0.4682, 0.8851, 0.3635], ["Al", 0.6423, 0.5995, 0.996], ["O", 0.2791, 0.828, 0.0951], ["Hf", 0.4941, 0.4324, 0.2014], ["O", 0.7134, 0.1932, 0.3798], ["O", 0.7737, 0.0713, 0.9608], ["O", 0.0407, 0.6705, 0.881], ["Al", 0.4116, 0.3698, 0.8952], ["Hf", 0.5217, 0.0159, 0.5754], ["O", 0.1176, 0.2846, 0.9026], ["O", 0.5342, 0.2435, 0.2154], ["Hf", 0.1309, 0.8365, 0.9586], ["O", 0.5811, 0.4021, 0.3676], ["O", 0.6169, 0.7499, 0.0786], ["Hf", 0.6306, 0.2062, 0.0479], ["O", 0.443, 0.6413, 0.7001], ["Hf", 0.4251, 0.0725, 0.889], ["O", 0.7631, 0.3189, 0.0798], ["Hf", 0.7296, 0.0145, 0.3178], ["O", 0.0092, 0.5331, 0.5476], ["Al", 0.6836, 0.4767, 0.4604], ["Hf", 0.2768, 0.1878, 0.5074], ["O", 0.0912, 0.8959, 0.2632], ["O", 0.649, 0.4502, 0.6081], ["O", 0.4948, 0.2084, 0.5483], ["O", 0.7825, 0.2939, 0.7349], ["Hf", 0.3514, 0.1483, 0.2029], ["Hf", 0.1917, 0.483, 0.5743], ["O", 0.4873, 0.6169, 0.2756], ["O", 0.3164, 0.4738, 0.2586], ["O", 0.5318, 0.9265, 0.9559], ["O", 0.6555, 0.0509, 0.1547], ["Al", 0.346, 0.6098, 0.8294], ["O", 0.841, 0.9056, 0.1845], ["O", 0.1861, 0.0753, 0.1181], ["O", 0.1852, 0.5884, 0.7255], ["O", 0.4697, 0.6161, 0.9566], ["O", 0.3193, 0.5991, 0.4913], ["O", 0.0033, 0.9711, 0.9868], ["O", 0.1325, 0.635, 0.3018], ["O", 0.3644, 0.985, 0.2744], ["O", 0.3367, 0.7782, 0.3314], ["Al", 0.9166, 0.3422, 0.12], ["O", 0.9086, 0.2103, 0.5368], ["O", 0.2967, 0.7502, 0.8825], ["Al", 0.552, 0.2381, 0.3838], ["Hf", 0.8325, 0.6769, 0.8109], ["Al", 0.0132, 0.7489, 0.2587], ["O", 0.5763, 0.1951, 0.8664], ["O", 0.9111, 0.5058, 0.7758], ["O", 0.1432, 0.4202, 0.4111], ["O", 0.7136, 0.6291, 0.4231], ["O", 0.339, 0.2346, 0.8389], ["O", 0.0396, 0.7414, 0.0973], ["Al", 0.8328, 0.0781, 0.6053], ["Hf", 0.9852, 0.5233, 0.3689], ["Al", 0.101, 0.7292, 0.7151], ["Hf", 0.4319, 0.7828, 0.0077], ["O", 0.484, 0.8348, 0.5194], ["O", 0.2568, 0.9893, 0.8885], ["O", 0.2809, 0.4712, 0.8885], ["O", 0.4331, 0.9842, 0.7315], ["O", 0.9441, 0.3606, 0.2741], ["O", 0.9906, 0.2054, 0.096], ["O", 0.71, 0.6836, 0.6581], ["O", 0.2349, 0.7952, 0.6248], ["O", 0.4942, 0.3642, 0.0295], ["Al", 0.1944, 0.2576, 0.7578], ["Al", 0.2507, 0.877, 0.2388], ["Al", 0.8861, 0.9973, 0.8694], ["Hf", 0.2394, 0.9634, 0.7044], ["O", 0.6189, 0.8432, 0.3035], ["O", 0.6723, 0.0968, 0.6474], ["O", 0.9029, 0.1048, 0.3024], ["O", 0.8334, 0.4104, 0.456], ["O", 0.0946, 0.8706, 0.7834], ["O", 0.8892, 0.6147, 0.2242], ["Al", 0.9438, 0.6135, 0.0726], ["Al", 0.8734, 0.2481, 0.3823], ["O", 0.3779, 0.2588, 0.3583], ["O", 0.5504, 0.0344, 0.397], ["Al", 0.2222, 0.3399, 0.2998], ["Hf", 0.8998, 0.3822, 0.6343], ["Hf", 0.7144, 0.9169, 0.0397], ["Hf", 0.8202, 0.7638, 0.5284], ["O", 0.2395, 0.2943, 0.1474], ["O", 0.9443, 0.7405, 0.6595], ["O", 0.507, 0.4168, 0.7753], ["O", 0.8102, 0.6379, 0.9925]]}, "run_times": ["r²SCAN and HSE06 on the channel in our DFT code, 2 runs (3 to 12 atoms): 22 to 28 s each on 16 vCPUs (AMD EPYC, Intel Xeon).", "melt, quench and vibrations of the glass with PET-MAD, 6 runs (110 atoms): 1,183 to 3,055 s each on 4 vCPUs (AMD EPYC, Intel Xeon).", "r²SCAN relaxation of the glass in our DFT code, 6 runs (110 atoms): 103 to 421 s each on 16 vCPUs (AMD EPYC, Intel Xeon).", "levels of the glass in our DFT code, once with HSE06 and twice with dielectric-dependent PBE0, 6 runs (110 atoms): 289 to 497 s each on 16 vCPUs (AMD EPYC).", "melt and quench of the film with PET-MAD, 16 runs (133 atoms): 1,150 to 2,644 s each on 4 vCPUs (AMD EPYC, Intel Xeon).", "relaxation of the sheet on the film with PET-MAD and D3, 16 runs (169 atoms): 550 to 864 s each on 4 vCPUs (AMD EPYC).", "r²SCAN+rVV10 relaxation of the stack in our DFT code, 16 runs (169 atoms): 77 to 191 s each on 16 vCPUs (AMD EPYC, Intel Xeon)."]}